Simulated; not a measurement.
{"formula": "KNi(CO3)2", "space_group": "R-3", "property": "orbital make-up of the electronic states", "method": {"name": "r²SCAN+U (U = 2.4 eV on Ni), with Löwdin's projections of the states", "program": "our DFT code", "known_error": "In our tests on eleven compounds of Cr to Ni, VASP's U, which acts on other orbitals than our DFT code's, gave the d states 1 to 9 points more of the valence edge, in one made the lowest empty state another band's, and moved the d states' centre up by up to 0.4 eV and the anion's p down by up to 0.6 in the five where those were compared, while another choice of orbitals often changes a share by 10 to 60% of itself."}, "notes": ["Our DFT code projects the states on free atoms' orbitals, made orthogonal by Löwdin's method, and our own script averages over energy, so counts and shares are approximate.", "A shell's centre is the mean energy of the middle 80% of its filled states, over all its element's atoms, and its marks are the means around their 10% and 90% points. Its count includes its share of the bonds, so a formally empty shell has one too.", "What a shell has below the lowest energy that is counted, as in the 2s bands of N, O and F, is left out, so its count can be short.", "Energies are from the Fermi level, and states are counted down to −12 eV, or −17 for K 3p. A shell may have gaps between its marks, so its centre is a mean and needn't be a level. Weight in a distant band can pull a mark far out, and the centre too.", "The U lowers the filled states of the shell that it acts on and raises the empty ones, so these figures depend on its size.", "Densities of states are of both spins, and are converged to about 5%, except beside narrow peaks and in dips. Those at the Fermi level are averaged over about 0.1 eV, so beside a steep edge they take in its tail.", "The empty d shell of K isn't projected on, though those of Ca, Sr and Ba are. So the other atoms' figures take in part of that weight, and can read up to about a fifth higher than they would beside one of those three.", "The rest of the states lies in shells that aren't named, such as most elements' outer s, or in no orbital, as between the atoms. Most metals' empty p shells aren't projected on, so their neighbours' counts and shares take in part of that weight.", "The remaining notes are on the crystal's structure and ground state.", "r²SCAN+U can choose the wrong magnetic order, or give one to a crystal that really has none."], "caution": "The crystal's structure or ground state is in some doubt; see the notes after the results.", "values": {"filled_shells": {"K 3p": {"electrons_per_atom": 6.0, "centre_eV": -11.44, "lower_mark_eV": -11.5, "upper_mark_eV": -11.3}, "Ni 3d": {"electrons_per_atom": 8.1, "centre_eV": -2.88, "lower_mark_eV": -5.4, "upper_mark_eV": -1.1}, "C 2p": {"electrons_per_atom": 1.3, "centre_eV": -6.37, "lower_mark_eV": -7.2, "upper_mark_eV": -4.7}, "O 2p": {"electrons_per_atom": 4.8, "centre_eV": -3.57, "lower_mark_eV": -7.7, "upper_mark_eV": -0.9}}, "states_at_the_fermi_level_per_eV_per_atom": 0.19, "mean_states_per_eV_per_atom_in_ranges_from_the_fermi_level": {"−1.5 to 0 eV": 0.5, "−0.3 to 0 eV": 0.2, "0 to 0.3 eV": 0.19, "0 to 1.5 eV": 0.067}, "shares_at_the_fermi_level_percent": {"O 2p": 88, "Ni 3d": 10, "the rest": 2}, "states_at_the_fermi_level_per_eV_per_atom_of_its_element": {"Ni 3d": 0.19, "C 2p": 0.002, "O 2p": 0.28}}, "structure": {"cell": {"a": 4.774, "c": 18.538}, "sites": [["K", "3a", 0, 0, 0], ["Ni", "3b", 0, 0, 0.5], ["C", "6c", 0, 0, 0.2276], ["O", "18f", 0.0363, 0.284, 0.2294]], "relaxed_in": "r²SCAN+U (U = 2.4 eV on Ni)", "starting_structure": "a calculated one from the Alexandria database"}, "ground_state": {"method": "r²SCAN+U", "program": "our DFT code", "energy_above_hull_meV_per_atom": 54, "magnetic_order": "ferromagnetic", "kind_of_order_is_decided_in_this_method": false}, "notes_on_the_results": {"notes": ["Within 1.5 eV of the Fermi level the density of states, per eV and atom and averaged over about 0.1 eV, is highest (1.02) at the lower end of that range. Within 1.5 eV of the Fermi level it is lowest (0.000) at the upper end of that range.", "The remaining notes are on the crystal's structure and ground state.", "The magnetic order is undecided, since the lowest states are too close to rank with confidence.", "The electrons with a U may settle in several states, and this is the lowest that a search found in this cell.", "The crystal comes out as a metal with its U, which suits insulators: a U favours moments, and an order of charges or orbitals that would open a gap can be missed."]}, "run_times": {"this_property": ["Our DFT code, r²SCAN+U single point with density of states (10 atoms, 9×9×9 k-mesh, 16×16×16 k-mesh for the density of states, spin-polarised): 71 s on 16 vCPUs (Intel Xeon)."]}}